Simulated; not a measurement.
{"formula": "Cu3Sb(PO4)4", "space_group": "Pm", "property": "Mössbauer parameters", "of": {"nucleus": "121Sb"}, "method": {"name": "r²SCAN", "program": "dft", "known_error": "In our tests its isomer shifts missed 16 measured ones by 0.5 mm/s on average, and its quadrupole couplings missed 83 measured ones of various elements, three of them Sb's, by 10% in the median."}, "notes": ["The parameters are for atoms at rest. Velocities are for the γ ray of 37.13 keV. The coupling is eQVzz, for the ground level's tabulated quadrupole moment Q of −543 mb (Stone, IAEA, INDC(NDS)-0833, 2021).", "The hyperfine field rests on the calculated magnetic order, leaves out its orbital and dipolar parts, and isn't given as a value. At Sb in Pd₂MnSb it was 15% too large (Phys. Rev. C 13, OSTI 7362589).", "The isomer shift is against InSb, from the density at the nucleus by a straight line that is fitted to the measured shifts of 16 sites. In our tests that line put InSb itself at +0.47 mm/s, and not at zero. How well it ranks similar crystals hasn't been tested.", "Spin–orbit coupling is left out, which can move the gradients at and beside Sb. In our tests it moved some heavy elements' by next to nothing, and Bi's in Bi₂Se₃ by over half.", "The gradients are those of the magnetic state, whose order, uneven filling of the orbitals or slight distortion can give a site a gradient or an asymmetry that the structure's symmetry forbids.", "The remaining notes are on the crystal's structure and ground state.", "r²SCAN can choose the wrong magnetic order, or give one to a crystal that really has none."], "caution": "The crystal's structure or ground state is in some doubt; see the notes after the results.", "structure": {"cell": {"a": 4.796, "b": 5.853, "c": 9.66, "beta": 91.62}, "sites": [["Cu", "1a", 0, 0, 0], ["Cu", "1a", 0.3223, 0, 0.518], ["Cu", "1b", 0.5251, 0.5, 0.9532], ["Sb", "1b", 0.8661, 0.5, 0.4404], ["P", "1a", 0.5413, 0, 0.822], ["P", "1a", 0.8269, 0, 0.3087], ["P", "1b", 0.0574, 0.5, 0.1279], ["P", "1b", 0.3059, 0.5, 0.6389], ["O", "1a", 0.1341, 0, 0.3453], ["O", "1a", 0.2289, 0, 0.8425], ["O", "1a", 0.5814, 0, 0.6646], ["O", "1a", 0.7576, 0, 0.1576], ["O", "1b", 0.1279, 0.5, 0.2923], ["O", "1b", 0.2814, 0.5, 0.7908], ["O", "1b", 0.6129, 0.5, 0.5963], ["O", "1b", 0.7414, 0.5, 0.1198], ["O", "2c", 0.1991, 0.2909, 0.066], ["O", "2c", 0.1379, 0.3029, 0.5615], ["O", "2c", 0.702, 0.2035, 0.8915], ["O", "2c", 0.6792, 0.2114, 0.3831]], "relaxed_in": "r²SCAN", "starting_structure": "a calculated one from the Materials Project"}, "values": {"sites": {"Sb": {"isomer_shift_mm_per_s": 8.14, "quadrupole_coupling_mm_per_s": -5.38, "Vzz_1e21_V_per_m2": 12.3, "asymmetry": 0.25, "Vzz_axis": "at 86° to its shortest bond (to O)", "contact_hyperfine_field_T": null}}}, "ground_state": {"method": "r²SCAN", "program": "dft", "energy_above_hull_meV_per_atom": 81, "magnetic_order": "antiferromagnetic"}, "notes_on_the_results": {"notes": ["At Sb the calculation gives a contact hyperfine field of size 0.2 T.", "By Löwdin's projections, Sb's valence shell holds 0.98 s and 1.66 p electrons, of which the p orbital along the axis of Vzz holds 0.53 electrons, and the two across it 0.56 each on average. These counts move charge from anions to cations, so they compare only between sites with like neighbours, and to about 0.03 electron. In our tests an imbalance of under 0.2 electron followed the gradient poorly. In a few test crystals an s electron was worth about −19 mm/s of shift, and a p electron +1.", "The remaining notes are on the crystal's structure and ground state.", "In its magnetic order, a distortion strains the crystal by up to 0.4% and shifts atoms by up to 0.06 Å, which is averaged out in the structure that is given.", "The ground state's band edges weren't searched for again with spin–orbit coupling, so its gap with that may be too wide.", "Without a U, the gap in r²SCAN of a compound with moments on an open d shell can be several times too narrow."]}, "run_times": {"this_property": ["r²SCAN single point with electric field gradients (48 atoms, 168 k-points, spin-polarised): 8.8 min on 16 vCPUs (AMD EPYC).", "r²SCAN single point (48 atoms, 168 k-points, spin-polarised): 10 min on 16 vCPUs (AMD EPYC).", "Together these used 5.1 vCPU-hours."]}}